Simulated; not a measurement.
{"formula": "YAg4In", "space_group": "F-43m", "property": "optical response and colour of a metal", "method": {"name": "r²SCAN", "program": "dft", "known_error": "In our tests on 21 metals, its reflectance near 633 nm missed the measured one by 4 percentage points in the median, but by 19 to 28 in copper, TiN and AuAl₂, and in an earlier test by 38 in VN."}, "notes": ["The spectrum is that of independent particles, without local fields or spin–orbit coupling. The free electrons' damping isn't calculated, but taken as 0.1 eV. The transitions between bands are smeared by 0.1 eV, and their lifetimes, which would smooth peaks and dips, are left out.", "A reflectance is a flat surface's at normal incidence, and the colour is that of its mirror reflection in daylight. They and ε are means over polarisations. The film is free-standing and has that mean ε, and the sunlight is AM1.5G. The sphere is far smaller than the wavelength, and a value for a range is a mean over photon energy.", "r²SCAN puts the filled d bands of Ag too high, so any transitions from them begin too low, in a true metal by some tenths of an eV."], "caution": "Some of these results are doubtful; see the notes after them.", "values": {"unscreened_plasma_energy_of_free_electrons_eV": null, "lowest_plasmon_eV": null, "interband_onset_eV": 0.5, "reflectance_percent": {"450 nm": 72, "550 nm": 76, "633 nm": 76, "650 nm": 75}, "permittivity_at_633_nm": {"ε1": -24, "ε2": 34}, "interband_ε2": {"0.5 eV": 1.1, "0.75 eV": 30, "1 eV": 73, "1.25 eV": 98, "1.5 eV": 63, "2 eV": 32, "3 eV": 8.7, "5 eV": 3.6}, "plasmonic_quality_−ε1/ε2_at_633_nm": 0.7, "colour_CIELAB": {"L*": 90, "a*": -1, "b*": 3, "C*": 3}, "sunlight_absorbed_by_an_opaque_piece_percent": 28, "daylight_through_a_10_nm_film_percent": 16, "absorption_of_a_small_sphere_in_water_um2_per_um3": {"400 to 700 nm": 12, "700 to 1350 nm": 1.8}, "mean_interband_ε2_from_800_to_2500_nm": 56}, "structure": {"cell": {"a": 7.831}, "sites": [["Y", "4a", 0, 0, 0], ["Ag", "16e", 0.625, 0.625, 0.625], ["In", "4c", 0.25, 0.25, 0.25]], "relaxed_in": "r²SCAN", "starting_structure": "a calculated one from the Alexandria database"}, "ground_state": {"method": "r²SCAN", "program": "dft", "energy_above_hull_meV_per_atom": 20, "magnetic_order": "none"}, "notes_on_the_results": {"notes": ["In this method it is a semimetal, whose few free carriers depend on how the Fermi level is smeared. Their plasma energy comes out about 1.2 eV, which is too rough to count as a value, and the plasmon gets none either.", "Up to 8 eV, the mean ε₂ of the transitions between bands has local peaks of 98 at 1.2 eV and 5.5 at 6.4 eV. It first reaches 1 at 0.50 eV.", "Between 0.5 and 5 eV, a small sphere of it in water absorbs with its most prominent peak at 4.32 eV, where its cross-section for each volume is 142 μm² per μm³ and ε is −2.9 + 3.1i. The sphere's plasmon needs ε₁ near −3.5 and a small ε₂."]}, "run_times": {"this_property": ["r²SCAN single point with independent-particle optics (6 atoms, 8×8×8 k-mesh, 91 bands, k·p interpolation between the k-points): 24 s on 4 vCPUs (AMD EPYC)."]}}